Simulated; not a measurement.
{"formula": "MoSe2", "space_group": "P6_3/mmc", "property": "core-level shift in X-ray photoemission", "of": {"line": "Se 3d", "reference": "2H-NbSe₂, in space group 194"}, "method": {"name": "r²SCAN without spin–orbit coupling, with a core electron taken out of one atom in a supercell of 54 atoms, and the valence electrons relaxed (ΔSCF). Our own script subtracts the reference crystal's result", "program": "VASP 6.6.1, with our DFT code and pydefect 0.10.1 for a charged supercell's images", "known_error": "In our tests on 31 lines of mostly covalent crystals with a gap and no oxygen or halogen, it missed the measured shifts by 0.3 eV on average, usually too high, and by about 0.9 in diamond, AlN and ZnS, while in ionic oxides most shifts were about 1 eV too high."}, "notes": ["The hole leaves the supercell charged. The screening part includes a correction of +0.12 eV for its periodic images, with the electrons' permittivity of 6.5 to 15.9 that our DFT code gives in r²SCAN.", "Counted from the valence band's top, as the known error's measurements of such crystals are too, a shift tells as much of that top as of the atom's charge. Counted from the Fermi level, as most spectra are, the line would lie higher by up to that top's real distance from the conduction band. The top is r²SCAN's, whose error differs between kinds of state, so a small shift between two crystals with unlike tops may be the functional's.", "A positive shift is a higher binding energy than the reference's. The initial-state part is from the level's depth in the ground state, and the screening part is positive where the hole is screened less well than in the reference. Satellites, vibrations and surfaces are left out.", "The level's depth is from the crystal's own cell, and the screening part from two runs of the supercell with the same settings, with the hole and without. There the hole's atom is a species of its own, and the others may have softer PAW files.", "The reference was calculated at its measured structure.", "The remaining notes are on the crystal's structure and ground state.", "A real form can lie above another if it is made at high pressure or temperature. DFT can also misrank two forms, as r²SCAN puts rutile above anatase, and hcp Co above bcc."], "caution": "The crystal's structure or ground state is in some doubt; see the notes after the results.", "structure": {"cell": {"a": 3.309, "c": 13.224}, "sites": [["Mo", "2b", 0, 0, 0.25], ["Se", "4f", "1/3", "2/3", 0.1248]], "relaxed_in": "r²SCAN+rVV10", "starting_structure": "a calculated one from the Materials Project"}, "values": {"binding_energy_from_the_valence_band_top_eV": 53.96, "binding_energy_shift_eV": 0.86, "initial_state_part_eV": 0.56, "screening_part_eV": 0.3, "counted_from": "the valence band's top", "reference_counted_from": "the Fermi level"}, "ground_state": {"method": "r²SCAN+rVV10", "program": "our DFT code", "energy_above_hull_meV_per_atom": 6, "magnetic_order": "none"}, "repeats": [{"of": "a core-hole calculation", "report": ["Binding energies of Se 3d5/2 by our DFT code in r²SCAN, with a hole in the same supercell and on the same scale: Se 53.92 eV. Their zero is corrected by VASP's finer mesh of k-points, so this doesn't check where that lies. Less VASP's initial-state estimate, they leave a mean screening shift of +0.26 eV. Whether the crystal is treated as a metal is taken from VASP.", "The second screening shift is our DFT code's whole shift less VASP's initial-state estimate, so it includes any difference between the codes' ground-state levels."], "run_times": {"this_calculation": ["Our DFT code, r²SCAN ΔSCF core-level binding energy from a ground state and a core-hole run, 2 runs (54 atoms): 2.0 min (18 k-points) and 2.4 min (3×3×3 k-mesh) on 16 vCPUs (AMD EPYC)."]}}], "notes_on_the_results": {"notes": ["The remaining notes are on the crystal's structure and ground state.", "The crystal lies 6 meV per atom above another structure of this formula, one from the Materials Project in space group R3m.", "At its size, the gap in r²SCAN+rVV10 is typically 20 to 40% too narrow, by our tests, and can be under half the real one."]}, "run_times": {"this_property": ["Our DFT code, r²SCAN DFPT permittivity and Born charges with their ground state (6 atoms, 363 k-points, further k-points of its own for the field's response): 12 s on 16 vCPUs (AMD EPYC).", "pydefect, image-charge correction: 2 s on 4 vCPUs (AMD EPYC).", "Its runs, timed or not, include those on its reference."]}}